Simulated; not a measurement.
{"formula": "VRh4Zn2Ge", "space_group": "P4/mmm", "property": "magnetic ordering temperature, exchange couplings and magnons", "method": {"name": "r²SCAN linear response, with a classical Monte Carlo", "program": "The DFT code and UppASD 6.0.2"}, "notes": ["The spins are turned slightly, with all the electrons free to relax, and the energy is mapped on E = −Σ J e·e over pairs of unit vectors, so a positive J favours parallel spins.", "The response is on a k-mesh of 432 points, with 172 empty bands and a smearing of 0.1 eV.", "The Curie–Weiss temperature is much rougher than an ordering temperature, and can have the wrong sign where couplings compete.", "A coupling's neighbours are the number of such pairs that an atom of its first site has, on average.", "The remaining notes are on the crystal's structure and ground state.", "r²SCAN can give a metal moments that are too large, or that the real one lacks, and can choose the wrong order."], "caution": "Some of these results are doubtful; see the notes after them.", "structure": {"cell": {"a": 4.229, "c": 6.018}, "sites": [["V", "1a", 0, 0, 0], ["Rh", "4i", 0, 0.5, 0.2551], ["Zn", "1b", 0, 0, 0.5], ["Zn", "1c", 0.5, 0.5, 0], ["Ge", "1d", 0.5, 0.5, 0.5]], "relaxed_in": "r²SCAN", "starting_structure": "a calculated one from the Open Quantum Materials Database"}, "values": {"neel_temperature_K": 102, "mean_field_temperature_K": 124, "curie_weiss_temperature_K": -62, "model_keeps_the_order": true, "magnon_bandwidth_meV": 60, "fastest_magnon_speed_km_per_s": 25, "mean_spins_with_what_they_induce_μB": {"V": 1.36}, "chief_couplings": [{"pair": "V–V", "distance_Å": 4.23, "neighbours": 4, "spins": "opposed", "J_meV": -1.49}, {"pair": "V–V", "distance_Å": 5.98, "neighbours": 4, "spins": "parallel", "J_meV": 2.21}, {"pair": "V–V", "distance_Å": 6.02, "neighbours": 2, "spins": "opposed", "J_meV": -5.96}, {"pair": "V–V", "distance_Å": 7.36, "neighbours": 8, "spins": "parallel", "J_meV": -0.03}, {"pair": "V–V", "distance_Å": 8.48, "neighbours": 8, "spins": "opposed", "J_meV": -0.6}, {"pair": "V–V", "distance_Å": 9.46, "neighbours": 8, "spins": "opposed", "J_meV": -0.33}, {"pair": "V–V", "distance_Å": 12.04, "neighbours": 2, "spins": "parallel", "J_meV": -1.55}]}, "ground_state": {"method": "r²SCAN", "program": "dft", "energy_above_hull_meV_per_atom": 27, "magnetic_order": "antiferromagnetic"}, "notes_on_the_results": {"notes": ["In this calculation it is a metal.", "All of one atom's couplings add up to: V +32.1 meV. In such a sum each counts as positive where it favours this order. The model fades them out between 7 and 14 Å, and each sum is of the faded ones, though the chief couplings are given whole. In the model, parallel spins lie 24 meV per spin above this order, with the structure held.", "In the model this order is stable against every small turn, so no spiral, canting or other order lies lower.", "The magnons are from linear spin-wave theory without anisotropy. The higher magnons would be broadened by the electrons' spin flips."]}, "run_times": {"this_property": ["r²SCAN single point (16 atoms, 75 k-points, spin-polarised, light settings): 9 s on 4 vCPUs (AMD EPYC).", "r²SCAN single point with exchange couplings (16 atoms, 432 k-points, spin-polarised): 12 min on 16 vCPUs (AMD EPYC).", "UppASD, classical Heisenberg Monte Carlo temperature scan with the model's ground state and spin waves (2 spins and 104 couplings per cell, supercells of some thousands of spins): 17 s on 16 vCPUs (Intel Xeon).", "Together these used 3.2 vCPU-hours."]}}